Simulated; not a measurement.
{"formula": "Ag2MnCl6", "space_group": "R-3", "property": "effective masses", "method": {"name": "r²SCAN+U+rVV10 without spin–orbit coupling or phonons, as the bare bands' conductivity masses, averaged over each edge's carriers at 300 K", "program": "The DFT code and BoltzTraP2 26.3.1", "known_error": "We have no test on magnets, whose masses depend strongly on the functional and the U."}, "notes": ["A carrier's mass is the harmonic mean over directions.", "The distance to the next band is the least at one k-point, among the states within 0.1 eV of the edge.", "A density-of-states mass is that of one band with both spins which would hold as many carriers.", "Spin–orbit coupling splits a degenerate valence top, and can make the holes' density-of-states mass lighter.", "The moments are held in their order, which a real crystal may have lost at 300 K. Another order, even of nearly the same energy, can halve or double a heavy mass.", "These masses can depend strongly on the U, and with the same U two codes differed by a quarter in one of our tests. Real carriers in such a crystal may hop as small polarons, which are left out.", "Coordinates of k are in the reciprocal axes of the conventional cell.", "The remaining notes are on the crystal's structure and ground state.", "In our tests on five chlorides and bromides, the gap in r²SCAN with a U was up to 1.5 eV too narrow.", "r²SCAN+U+rVV10 can choose the wrong magnetic order, or give one to a crystal that really has none."], "caution": "Some of these results are doubtful; see the notes after them.", "structure": {"cell": {"a": 6.421, "c": 16.416}, "sites": [["Ag", "6c", 0, 0, 0.2375], ["Mn", "3a", 0, 0, 0], ["Cl", "18f", 0.0506, 0.315, 0.0809]], "relaxed_in": "r²SCAN+U+rVV10 (U = 1.7 eV on Mn)", "starting_structure": "a guess, made by putting other elements into another crystal's structure, and relaxing or resizing it with learned potentials"}, "values": {"electron_mass_mₑ": 1.7, "electron_masses_by_direction_mₑ": {"in the ab plane": 1.8, "along c": 1.5}, "electron_density_of_states_mass_mₑ": 3.0, "effective_density_of_conduction_states_at_300_K_per_cm3": 1.3e+20, "conduction_bottom_at": "zone-boundary point k = (0, 0.5, 1)", "distance_to_the_next_conduction_band_of_its_spin_eV": 0.24, "distance_to_the_conduction_bottom_of_the_other_spin_eV": 1.94, "hole_mass_mₑ": 3.0, "hole_masses_by_direction_mₑ": {"in the ab plane": 2.5, "along c": 4.7}, "hole_density_of_states_mass_mₑ": 4.4, "effective_density_of_valence_states_at_300_K_per_cm3": 2.3e+20, "valence_top_at": "Γ", "distance_to_the_next_valence_band_of_its_spin_eV": 0.0, "distance_to_the_valence_top_of_the_other_spin_eV": 0.01}, "ground_state": {"method": "r²SCAN+U+rVV10", "program": "dft", "energy_above_hull_meV_per_atom": 47, "magnetic_order": "ferromagnetic"}, "notes_on_the_results": {"notes": ["Two bands of one spin meet at the valence top, to within 5 meV.", "The gap of these bands, 0.46 eV, is well under HSE06's, 1.34, but HSE06 can overstate the gaps of such compounds, so either may be the nearer.", "The real crystal may be a metal, without these band edges.", "The remaining notes are on the crystal's structure and ground state.", "The crystal's relaxation moved far from the starting structure."]}, "run_times": {"this_property": ["r²SCAN+U+rVV10 single point with band energies, 6 runs (9 atoms, 256 k-points, spin-polarised): from 11 s (bands at 1 k-point) to 36 s (bands at 320 k-points) on 16 vCPUs (Intel Xeon), summing to 2.2 min.", "BoltzTraP2, band interpolation and Boltzmann transport (9 atoms, 10 bands, 578 irreducible k-points): 8 s on 4 vCPUs (Intel Xeon).", "Together these used 36 vCPU-minutes."]}}